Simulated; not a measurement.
{"formula": "YAgAuSi2", "space_group": "I-4m2", "property": "optical response and colour of a metal", "method": {"name": "r²SCAN", "program": "dft", "known_error": "In our tests on 21 metals, its reflectance near 633 nm missed the measured one by 4 percentage points in the median, but by 19 to 28 in copper, TiN and AuAl₂, and in an earlier test by 38 in VN."}, "notes": ["The spectrum is that of independent particles, without local fields or spin–orbit coupling. The free electrons' damping isn't calculated, but taken as 0.1 eV. The transitions between bands are smeared by 0.1 eV, and their lifetimes, which would smooth peaks and dips, are left out.", "A reflectance is a flat surface's at normal incidence, and the colour is that of its mirror reflection in daylight. They and ε are means over polarisations. The film is free-standing and has that mean ε, and the sunlight is AM1.5G. The sphere is far smaller than the wavelength, and a value for a range is a mean over photon energy. The dip is the lowest clear local minimum from 390 to 750 nm, and its place is only rough.", "r²SCAN puts the filled d bands of Ag and Au too high, so any transitions from them begin too low, in a true metal by some tenths of an eV.", "The lowest plasmon is taken as the first energy at which ε₁ rises through zero with an ε₂ under 2, or under 5 if that zero is sharp. The strongest peak of energy loss can lie far higher. Over 8 eV ε₁ often grazes zero, so the plasmon can be many eV wide, and another zero could have counted. Its energy hasn't been tested against measurement."], "values": {"unscreened_plasma_energy_of_free_electrons_eV": 4.6, "least_unscreened_plasma_energy_over_polarisations_eV": 4.37, "polarisation_of_plasmon_and_onset": "none, as they are those of the mean ε", "lowest_plasmon_eV": 15.03, "interband_onset_eV": null, "reflectance_percent": {"450 nm": 46, "550 nm": 46, "633 nm": 46, "650 nm": 47}, "permittivity_at_633_nm": {"ε1": 1.8, "ε2": 14}, "dip_in_reflectance": {"wavelength_nm": 610, "reflectance_percent": 45}, "interband_ε2": {"0.5 eV": 4.3, "0.75 eV": 42, "1 eV": 33, "1.25 eV": 25, "1.5 eV": 22, "2 eV": 13, "3 eV": 16, "5 eV": 8.7}, "colour_CIELAB": {"L*": 73, "a*": 0, "b*": -1, "C*": 1}, "sunlight_absorbed_by_an_opaque_piece_percent": 46, "daylight_through_a_10_nm_film_percent": 30, "width_of_hyperbolic_range_eV": 0.0, "absorption_of_a_small_sphere_in_water_um2_per_um3": {"400 to 700 nm": 15, "700 to 1350 nm": 6.4}, "mean_interband_ε2_from_800_to_2500_nm": 28}, "structure": {"cell": {"a": 4.177, "c": 10.484}, "sites": [["Y", "2a", 0, 0, 0], ["Ag", "2c", 0, 0.5, 0.25], ["Au", "2d", 0, 0.5, 0.75], ["Si", "4e", 0, 0, 0.3911]], "relaxed_in": "r²SCAN", "starting_structure": "a calculated one from the Open Quantum Materials Database"}, "ground_state": {"method": "r²SCAN", "program": "dft", "energy_above_hull_meV_per_atom": 31, "magnetic_order": "none"}, "notes_on_the_results": {"notes": ["The free electrons' plasma energy is 4.60 eV (4.7 across c and 4.4 along c). The mean ε₁ first rises through zero at 0.61 eV, but with an ε₂ of 25 that is too damped to count as a plasmon. The lowest zero that is sharp, or has little loss, is the plasmon at 15.03 eV.", "Up to 8 eV, the mean ε₂ of the transitions between bands has a local peak of 46 at 0.8 eV. It is already over 1 at 0.3 eV, the lowest energy that is looked at, so no onset is given. A clear window, in which it stays under 1 just above the plasmon, is looked for only where the plasmon lies under 5 eV.", "At 633 nm, by axis, ε is 4.1 + 13i across c and −2.7 + 16i along c. Depending on the polarisation, it reflects 42% across c and 54% along c, a contrast of 12 points.", "The absorption of a small sphere of it in water has no strong, clear peak between 0.5 and 5 eV, but rises to 60 μm² per μm³ by 5 eV. The sphere's plasmon needs ε₁ near −3.5 and a small ε₂.", "From 1.72 eV to 2.32 eV, ε₁ is negative for one polarisation and positive for another, and that is the widest of several such stretches. But to count as hyperbolic it has to be larger in size than ε₂ in both, and no such range is 0.05 eV wide. Within that stretch it comes nearest at 1.88 eV, where ε is 2.9 + 13i across c and −3.9 + 17i along c."]}, "run_times": {"this_property": ["r²SCAN single point with independent-particle optics (5 atoms, 864 k-points, 62 bands, k·p interpolation between the k-points): 51 s on 4 vCPUs (AMD EPYC)."]}}